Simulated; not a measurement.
{"formula": "K2MnBr6", "space_group": "P2_1/c", "property": "relaxed structure and formation energy", "method": {"name": "r²SCAN+U+rVV10 (U = 1.7 eV on Mn)", "program": "dft", "known_error": "On oxides and halides with a U in our tests, it missed measured formation enthalpies by 0.03 eV per atom and volumes by 2% on average. Its competing phases and elements may have used any of our builds. Put on one zero, their energies agreed within 0.13 meV per atom in nine of ten, but about one magnetic run in fifty ended in another state."}, "notes": ["A learned potential took the relaxation's first steps, and DFT finished it. No distortion of lower symmetry was looked for, except any that an order of spins or orbitals brings, so the crystal may be unstable against one.", "The hull is built from a list of measured and predicted phases of these elements, in the same method. Most of those were relaxed by a learned potential and then loosely by DFT, which in a few left the potential's cell as it was.", "The energies of the metals with a U, and of O₂, F₂ and Cl₂, each have a shift that is fitted to measured formation enthalpies.", "A label such as Br1 counts that element's sites, in the structure's order.", "The formation energy is relative to bcc K, Mn's fitted energy and solid Br₂.", "In our tests on five chlorides and bromides, the gap in r²SCAN with a U was up to 1.5 eV too narrow.", "r²SCAN+U+rVV10 can choose the wrong magnetic order, or give one to a crystal that really has none."], "caution": "Some of these results are doubtful; see the notes after them.", "structure": {"cell": {"a": 7.072, "b": 7.08, "c": 12.717, "beta": 124.42}, "sites": [["K", "4e", 0.239, 0.0262, 0.7505], ["Mn", "2a", 0, 0, 0], ["Br", "4e", 0.1995, 0.2195, 0.4911], ["Br", "4e", 0.2644, 0.7088, 0.4846], ["Br", "4e", 0.2652, 0.5069, 0.7361]], "relaxed_in": "r²SCAN+U+rVV10 (U = 1.7 eV on Mn)", "before_relaxation": {"source": "a guess, made by putting other elements into another crystal's structure, and relaxing or resizing it with learned potentials", "space_group": "P2_1/c", "cell": {"a": 7.209, "b": 7.569, "c": 12.513, "beta": 124.93}, "sites": [["K", "4e", 0.2245, 0.0575, 0.7473], ["Mn", "2a", 0, 0, 0], ["Br", "4e", 0.1781, 0.2348, 0.4812], ["Br", "4e", 0.2489, 0.6913, 0.4747], ["Br", "4e", 0.2802, 0.5027, 0.7374]]}}, "values": {"formation_energy_eV_per_atom": -1.288, "energy_above_hull_meV_per_atom": 45, "band_gap_eV": 0.23, "gap_is_direct": false, "least_direct_gap_eV": 0.31, "density_g_per_cm3": 3.87, "volume_Å3_per_atom": 29.18, "magnetic_order": "ferromagnetic", "kind_of_order_is_decided_in_this_method": true, "net_moment_μB_per_formula_unit": 3.0, "dimensions_of_bonding": 3, "is_polar": false, "nearest_neighbours_Å": {"Mn–Br": 2.48, "K–Br": 3.33}, "neighbours": {"K": "12 Br at 3.33 to 4.15 Å [KBr₁₂ cuboctahedron]", "Mn": "6 Br at 2.48 Å [MnBr₆ octahedron]", "Br1": "1 Mn at 2.48 Å and 4 K at 3.36 to 4.07 Å", "Br2": "1 Mn at 2.48 Å and 3 K (1 at 3.33, 1 at 3.46 and 1 at 3.62 Å)", "Br3": "1 Mn at 2.48 Å and 4 K (2 at 3.42, 1 at 3.67 and 1 at 3.69 Å)"}, "lowest_mixture_of_other_formulas": [{"formula": "KMnBr3", "space_group": "Pnma", "share_of_atoms": 0.556, "formation_energy_eV_per_atom": -1.572, "structure_is_from": "the Materials Project"}, {"formula": "KBr3", "space_group": "Pnma", "share_of_atoms": 0.444, "formation_energy_eV_per_atom": -1.036, "structure_is_by_analogy": true}], "energy_above_that_mixture_meV_per_atom": 45}, "notes_on_the_results": {"notes": ["Another structure of this formula, one built by analogy with a form of K₂TcBr₆, in space group Fm-3m, lies 3 meV per atom above the crystal, which counts as a tie, and has nearly the same volume.", "Occupations of the d shells' natural orbitals, out of 1 for each spin, with U = 1.7 eV on Mn: Mn, majority 1.00 × 3, 0.75 × 2 and minority 0.28 × 2, 0.07 × 3.", "The electrons with a U may settle in several states, and this is the lowest that a search found in this cell.", "The band gap is indirect, from Γ to the zone-boundary point k = (0.5, 0.5, −0.5). Both edges of the gap belong to the majority spin. The least direct gap within one spin lies at the zone-boundary point k = (0.5, 0.5, −0.5). Here k is in the reciprocal axes of the conventional cell."]}, "run_times": {"relaxation_and_ground_state": ["The learned potential PET-OMat, first guess at the structure, which DFT may not use (18 atoms): 8 s on 4 vCPUs (AMD EPYC).", "r²SCAN+U+rVV10 single point, 15 runs (spin-polarised): from 8 s (18 atoms, 36 k-points, light settings) to 43 s (36 atoms, 48 k-points) on 16 vCPUs, summing to 4.4 min.", "r²SCAN+U+rVV10 single point, 6 runs (18 atoms, 12 k-points, spin-polarised, light settings): 13 to 47 s each on 4 vCPUs, summing to 2.5 min.", "r²SCAN+U+rVV10 relaxation (18 atoms, 36 k-points, spin-polarised, 7 steps): 62 s on 16 vCPUs (Intel Xeon).", "r²SCAN+U+rVV10 search for the lowest filling of the orbitals (18 atoms, 4 k-points, spin-polarised, light settings): 82 s on 4 vCPUs (Intel Xeon).", "r²SCAN+U+rVV10 single point with band energies, 2 runs (18 atoms, 96 k-points, spin-polarised): 51 s (bands at 92 k-points) and 71 s (bands at 40 k-points) on 16 vCPUs (Intel Xeon).", "Together these used 2.3 vCPU-hours."]}}